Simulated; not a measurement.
{"formula": "Be2GeSiN4", "space_group": "I-4", "property": "band gap under pressure", "method": {"name": "r²SCAN, from cells of slightly less and more volume with the shape and atoms relaxed, at 0 K", "program": "dft", "known_error": "In our tests of r²SCAN on nine mostly stiff crystals without moments, the gap's dE/d ln V was on average 1.0 eV from the measured one and its dE/dP 7 meV per GPa, though a soft crystal's error per GPa can be many times that."}, "notes": ["The remaining notes are on the crystal's structure and ground state.", "The gap in r²SCAN is typically 20 to 30% too narrow, by our tests."], "caution": "Some of these results are doubtful; see the notes after them.", "structure": {"cell": {"a": 4.115, "c": 8.267}, "sites": [["Be", "2a", 0, 0, 0], ["Be", "2c", 0, 0.5, 0.25], ["Ge", "2b", 0, 0, 0.5], ["Si", "2d", 0, 0.5, 0.75], ["N", "8g", 0.2377, 0.2441, 0.8704]], "relaxed_in": "r²SCAN", "starting_structure": "a calculated one from the Open Quantum Materials Database"}, "values": {"gap_slope_with_pressure_meV_per_GPa": -2.6, "gap_slope_with_log_volume_eV": 0.58, "least_direct_gap_slope_with_log_volume_eV": -0.07, "hydrostatic_bulk_modulus_GPa": 223}, "ground_state": {"method": "r²SCAN", "program": "dft", "energy_above_hull_meV_per_atom": 7, "band_gap_eV": 4.05, "magnetic_order": "none"}, "notes_on_the_results": {"notes": ["With 2% less and more volume (steps of 0.02 in ln V), and the shape and atoms relaxed, the pressure changes by +4.64 and −4.30 GPa, which is a bulk modulus of 223 GPa. Each 1% of volume changes a by 0.35% and c by 0.29%.", "The r²SCAN gap changes by −12 meV when squeezed and by +11 meV when stretched, so dE/d ln V is 0.58 eV and dE/dP is −2.6 meV per GPa.", "The least direct gap changes by +1 meV when squeezed and by −2 meV when stretched, so its dE/d ln V is −0.07 eV and its dE/dP is 0.3 meV per GPa.", "A slope of under 1 eV in the volume is within the method's error, so even its sign is unsure."]}, "run_times": {"this_property": ["r²SCAN relaxation in a fixed cell, 5 runs (8 atoms, 600 k-points): from 3 s to 11 s (both of those: 1 step) on 16 vCPUs, summing to 31 s.", "r²SCAN single point with band energies, 3 runs (8 atoms, 128 k-points, bands at 62 k-points): 3 s each on 4 vCPUs (AMD EPYC), summing to 9 s.", "Together these used 8.9 vCPU-minutes."]}}